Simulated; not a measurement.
{"property": "hyperfine couplings of a paramagnetic defect, as ESR and ENDOR would see them", "host": "monoclinic HfO₂", "formula": "HfO2", "defect": "In on a site of Hf next to a vacancy of O", "symbol": "In_Hf–v_O", "charge": 2, "spin_S": "1/2", "lies_on": "site 2 of O's 2 kinds (3 Hf at a mean 2.08 Å in the crystal)", "method": "Every coupling is calculated by DFT, and not measured, in the plane-wave PAW program VASP 6.6.1 (a patched build), with the tensors as in Szász, Hornos, Marsman and Gali (Phys. Rev. B 88, 075202). Each is under its method's name: the screened hybrid HSE06; DD-PBE0, an unscreened hybrid with a share of 1/ε∞ = 0.22 of exact exchange (with ε∞ from r²SCAN in our DFT code); the meta-GGA r²SCAN; or the GGA PBEsol. With less exact exchange a trapped carrier tends to spread further. The cell has 144 sites, on r²SCAN's lattice from our DFT code, with the Γ point alone, a cutoff of 400 eV and the PAW files Hf_sv, In_d and O. The starting structure and the spin came from an earlier search over sites, shapes and spins, in r²SCAN and HSE06 in our DFT code. HSE06 relaxed it at that spin, aiming at forces under 0.05 eV/Å. Each method was then made self-consistent at that one structure and spin, from HSE06's orbitals. The contact term includes VASP's perturbative term for the core's polarisation at O, which VASP finds with a GGA's potential in every method. It leaves out the frozen core's polarisation at Hf and In. No quadrupole coupling is given for Hf, as the field gradient there depends too much on the PAW file or on spin–orbit coupling. The calculation is scalar-relativistic, with no spin–orbit coupling, and so has no g shift and no orbital term. It has no vibrations either. Nuclear spins, moments and abundances are from EasySpin's table, after Stone (IAEA INDC(NDS)-0658 and 0650).", "lab_check": "For nuclei other than transition-metal guests' own, the method passed its check against 73 measured couplings of 45 centres: HSE06's median error in a coupling's size was 7%, with 65 within 30%. DD-PBE0's was 7%, r²SCAN's 10% and PBEsol's 19%. HSE06's median error in 16 measured quadrupole couplings' sizes was 8%, and 58 of 71 centres had the point group of their source's model. Signs weren't checked, and many of the measured values were read from abstracts or from others' tables. Another 8 measured centres have no finished calculation.", "known_error": "In tests in HSE06 on a few centres, the largest coupling of the atom with the most spin changed by up to 7% in a cell twice as large (5 centres, in SiC, AlN, Si₃N₄ and HfO₂), by up to 3% with a higher cutoff and finer grids (9 centres), and by under 1% when relaxed further (10). In the first two of those tests, weaker couplings changed by up to 11% and 6%. All of those were at the Γ point. For five more centres in smaller cells of InGaZnO₄, In₂O₃ and ZnO, three of them at a mean-value point, the higher cutoff and finer grids changed none by over 4%. In narrower gaps the spin reaches further, and the errors are larger: for Se⁺ in Si, in PBEsol, 512 sites on a mesh changed the nearest Si's coupling by about 20%, and a weaker one by over a factor of two. Each PAW file was tested on a few small radicals or free ions, against all-electron X2C in PySCF in the same functional, with the coupling's operator by our own code. Each isotope below has VASP's error in a for the worst test with s-like spin, and for the worst with pure p or d spin, whose a comes from polarisation alone, where there was such a test. Those errors are percentages of the all-electron HSE06 value, and a positive one lies on the side away from zero. With p or d spin, much of r²SCAN's and PBEsol's difference from HSE06 in a is this error in the core's treatment, so b and the atoms' spins compare the functionals more fairly. The field gradients weren't tested in that way. Quadrupole couplings of B, Zn, Ga, Ge and In may be somewhat off. Searching 61 defects again, with three times the random moves, found a lower state at 7 of their 183 stable charges (4%).", "definitions": "Couplings are for H = S·A·I, with the state's whole spin S, and include the sign of the isotope's magnetic moment. The isotropic part a is the contact term. The axial part b is half of the dipolar principal value of largest size, so an axial tensor has a + 2b along its axis and a − b across it. At g = 2, 28.0 MHz splits a line by 1 mT. Vzz is the electric field gradient's principal value of largest size, and η is |Vxx − Vyy|/|Vzz|. In the methods other than HSE06, b and Vzz are from the principal values whose axes lie nearest to HSE06's. An atom's spin is the net spin, in electrons, of all the space that is nearer to it than to any other atom, so a vacancy's is shared among its neighbours. The parts by angular momentum are those within its PAW sphere, which misses much of a diffuse orbital and can take in some of a neighbour's. Places are in Å from the defect's middle. They and the axes are in the Cartesian frame of the primitive cell below. A small v is a vacancy.", "structure_in_HSE06": {"in_words": "One In lies on a 7-fold site of Hf, with 6 O at 2.09 to 2.22 Å. A 3-fold site of O is empty, 2.22 Å from the In.", "atoms_as_element_x_y_z_spin": ["In 0.97 0.52 0.14 0.00", "O 1.45 -0.94 1.56 0.00", "O -0.08 1.23 -1.56 0.06", "O -2.90 -0.95 -0.92 0.00", "O 2.41 1.73 -0.90 0.00", "O 1.88 -1.03 -1.09 0.00", "O -0.61 1.78 0.99 0.78", "O 1.90 1.66 1.81 0.00", "Hf -2.26 -2.21 0.68 0.00", "Hf -1.74 0.23 -2.17 0.00", "O -1.33 -1.24 2.27 0.00", "O -0.41 -3.01 0.76 0.00", "O -0.53 -1.32 -2.69 0.00", "O -2.79 1.70 -0.86 0.00"]}, "spin_on_all_atoms_by_element": {"HSE06": {"Hf": -0.03, "In": 0.0, "O": 1.03}, "DD-PBE0": {"Hf": -0.03, "In": 0.0, "O": 1.03}, "r²SCAN": {"Hf": -0.03, "In": -0.01, "O": 1.04}, "PBEsol": {"Hf": -0.03, "In": 0.0, "O": 1.03}}, "isotopes": {"¹¹⁵In": {"I": "9/2", "γ/2π_MHz/T": 9.386, "Q_barn": 0.77, "natural_abundance_percent": 95.71, "tests_on_radicals": {"with s-like spin": {"all_electron_a_in_HSE06_MHz": 3007, "VASP's_error_percent": {"HSE06": -3, "r²SCAN": 0, "PBEsol": 1}}, "with pure p spin": {"all_electron_a_in_HSE06_MHz": -489, "VASP's_error_percent": {"HSE06": -3, "r²SCAN": 2, "PBEsol": -2}}, "VASP's_error_in_b_in_HSE06_percent": 0}}, "¹⁷O": {"I": "5/2", "γ/2π_MHz/T": -5.774, "Q_barn": -0.0256, "natural_abundance_percent": 0.038, "tests_on_radicals": {"with s-like spin": {"all_electron_a_in_HSE06_MHz": -275, "VASP's_error_percent": {"HSE06": 3, "r²SCAN": 15, "PBEsol": 6}}, "with pure p spin": {"all_electron_a_in_HSE06_MHz": -58.8, "VASP's_error_percent": {"HSE06": 5, "r²SCAN": 69, "PBEsol": 19}}, "VASP's_error_in_b_in_HSE06_percent": 2}}, "¹⁷⁷Hf": {"I": "7/2", "γ/2π_MHz/T": 1.728, "Q_barn": 3.37, "natural_abundance_percent": 18.6, "tests_on_radicals": {"with pure d spin": "none", "with s-like spin": {"all_electron_a_in_HSE06_MHz": 511, "VASP's_error_percent": {"HSE06": 10, "r²SCAN": 10, "PBEsol": 12}}, "VASP's_error_in_b_in_HSE06_percent": -7}}}, "about_the_shells": "No symmetry was imposed on the runs. The approximate point group has those of the crystal's operations that keep the nearby atoms within 0.07 Å (0.2 Å in a flexible network, if its bonds match), and the main spins and their couplings within 15%, in HSE06 or on a mesh if one was run. Spins and tensors are averaged over it, since the supercell and its k-point often have less symmetry than the defect. Where they split like nuclei by more than that, the group found is too low. A shell is the nuclei of one element that lie about as far from the defect's middle and whose principal values match within about 5% of the largest, by symmetry or by chance. Its values are their mean, and its place, neighbours and axis are those of one of them. Only the defect's own atoms, those with the most spin and the most strongly coupled are given, and none that lies nearly as close to the defect's image in the next cell. The values are for one frozen structure, whose spin can be gathered on fewer atoms than ESR finds. A real centre that hops or tunnels between like distortions shows their average, and one on another of the host's sites may differ.", "approximate_point_group": "C1", "shells": [{"nucleus": "¹¹⁵In", "count": 1, "role": "the defect's own", "place_Å": "0.97 0.52 0.14", "from_the_nearest_atom_with_the_most_spin_Å": 2.2, "neighbours": "6 O at 2.09 to 2.22 Å", "spin_on_each_atom": {"HSE06": -0.004, "DD-PBE0": -0.004, "r²SCAN": -0.005, "PBEsol": -0.003}, "spin_in_its_sphere_in_HSE06": {"s": -0.005, "p": -0.005, "d": 0.003}, "isotropic_a_MHz": {"HSE06": -126, "DD-PBE0": -124, "r²SCAN": -129, "PBEsol": -99.9}, "axial_b_MHz": {"HSE06": 2.32, "DD-PBE0": 2.27, "r²SCAN": 1.95, "PBEsol": 1.69}, "principal_values_in_HSE06_MHz": [-131, -127, -122], "quadrupole_coupling_eQVzz/h_MHz": {"HSE06": -212, "DD-PBE0": -210, "r²SCAN": -194, "PBEsol": -186}, "η_in_HSE06": 0.9}, {"nucleus": "¹⁷O", "count": 1, "role": "the one with the most spin in HSE06", "place_Å": "-0.61 1.78 0.99", "neighbours": "2 Hf at 2.19 to 2.27 Å, 1 In at 2.20 Å and 1 O at 2.50 Å", "spin_on_each_atom": {"HSE06": 0.777, "DD-PBE0": 0.759, "r²SCAN": 0.668, "PBEsol": 0.518}, "spin_in_its_sphere_in_HSE06": {"s": 0.012, "p": 0.635}, "isotropic_a_MHz": {"HSE06": -49.7, "DD-PBE0": -46.8, "r²SCAN": -84.5, "PBEsol": -23.0}, "core's_part_of_a_in_HSE06_MHz": 101, "axial_b_MHz": {"HSE06": -117, "DD-PBE0": -115, "r²SCAN": -102, "PBEsol": -77.0}, "principal_values_in_HSE06_MHz": [-285, 68.6, 66.8], "axis_of_b_in_HSE06": "-0.41 -0.39 0.82", "quadrupole_coupling_eQVzz/h_MHz": {"HSE06": -12.9, "DD-PBE0": -12.6, "r²SCAN": -10.7, "PBEsol": -7.27}, "η_in_HSE06": 0.26}, {"nucleus": "¹⁷O", "count": 1, "place_Å": "-0.87 1.25 3.42", "from_the_nearest_atom_with_the_most_spin_Å": 2.5, "neighbours": "3 Hf at 2.04 to 2.20 Å", "spin_on_each_atom": {"HSE06": 0.132, "DD-PBE0": 0.139, "r²SCAN": 0.158, "PBEsol": 0.166}, "spin_in_its_sphere_in_HSE06": {"s": 0.004, "p": 0.118}, "isotropic_a_MHz": {"HSE06": -24.7, "DD-PBE0": -23.5, "r²SCAN": -30.5, "PBEsol": -14.9}, "core's_part_of_a_in_HSE06_MHz": 19.0, "axial_b_MHz": {"HSE06": -22.4, "DD-PBE0": -23.4, "r²SCAN": -26.0, "PBEsol": -25.7}, "principal_values_in_HSE06_MHz": [-69.5, -2.68, -1.98], "axis_of_b_in_HSE06": "-0.13 0.08 0.99", "quadrupole_coupling_eQVzz/h_MHz": {"HSE06": -2.53, "DD-PBE0": -2.63, "r²SCAN": -2.81, "PBEsol": -2.73}, "η_in_HSE06": 0.68}, {"nucleus": "¹⁷O", "count": 1, "place_Å": "-0.08 1.23 -1.56", "from_the_nearest_atom_with_the_most_spin_Å": 2.67, "neighbours": "2 Hf at 2.03 to 2.16 Å and 1 In at 2.12 Å", "spin_on_each_atom": {"HSE06": 0.059, "DD-PBE0": 0.063, "r²SCAN": 0.083, "PBEsol": 0.096}, "spin_in_its_sphere_in_HSE06": {"s": 0.002, "p": 0.054}, "isotropic_a_MHz": {"HSE06": -10.8, "DD-PBE0": -10.3, "r²SCAN": -14.9, "PBEsol": -8.28}, "core's_part_of_a_in_HSE06_MHz": 8.79, "axial_b_MHz": {"HSE06": -10.8, "DD-PBE0": -11.4, "r²SCAN": -14.4, "PBEsol": -15.5}, "principal_values_in_HSE06_MHz": [-32.4, 0.18, -0.1], "axis_of_b_in_HSE06": "-0.16 0.37 0.91", "quadrupole_coupling_eQVzz/h_MHz": {"HSE06": -3.13, "DD-PBE0": -3.11, "r²SCAN": -2.85, "PBEsol": -2.59}, "η_in_HSE06": 0.74}, {"nucleus": "¹⁷⁷Hf", "count": 1, "place_Å": "0.36 2.75 2.79", "from_the_nearest_atom_with_the_most_spin_Å": 2.27, "neighbours": "7 O at 2.04 to 2.27 Å", "spin_on_each_atom": {"HSE06": -0.013, "DD-PBE0": -0.013, "r²SCAN": -0.012, "PBEsol": -0.009}, "spin_in_its_sphere_in_HSE06": {"p": -0.001, "d": -0.012}, "isotropic_a_MHz": {"HSE06": -17.2, "DD-PBE0": -16.9, "r²SCAN": -16.8, "PBEsol": -13.6}, "axial_b_MHz": {"HSE06": -0.71, "DD-PBE0": -0.71, "r²SCAN": -0.66, "PBEsol": -0.49}, "principal_values_in_HSE06_MHz": [-18.6, -16.8, -16.1], "axis_of_b_in_HSE06": "0.32 0.78 0.54"}, {"nucleus": "¹⁷⁷Hf", "count": 1, "place_Å": "-2.24 3.19 0.57", "from_the_nearest_atom_with_the_most_spin_Å": 2.19, "neighbours": "7 O at 2.03 to 2.23 Å", "spin_on_each_atom": {"HSE06": -0.009, "DD-PBE0": -0.009, "r²SCAN": -0.01, "PBEsol": -0.008}, "spin_in_its_sphere_in_HSE06": {"p": -0.001, "d": -0.01}, "isotropic_a_MHz": {"HSE06": -13.5, "DD-PBE0": -13.1, "r²SCAN": -13.2, "PBEsol": -9.61}, "axial_b_MHz": {"HSE06": 0.32, "DD-PBE0": 0.32, "r²SCAN": 0.34, "PBEsol": 0.27}, "principal_values_in_HSE06_MHz": [-14.1, -13.5, -12.8]}, {"nucleus": "¹⁷⁷Hf", "count": 1, "place_Å": "-0.10 0.54 5.35", "from_the_nearest_atom_with_the_most_spin_Å": 4.56, "neighbours": "7 O at 2.04 to 2.26 Å", "spin_on_each_atom": {"HSE06": 0.002, "DD-PBE0": 0.003, "r²SCAN": 0.002, "PBEsol": 0.002}, "spin_in_its_sphere_in_HSE06": {"p": 0.001, "d": 0.001}, "isotropic_a_MHz": {"HSE06": 2.31, "DD-PBE0": 2.32, "r²SCAN": 1.77, "PBEsol": 0.78}, "axial_b_MHz": {"HSE06": 1.5, "DD-PBE0": 1.57, "r²SCAN": 1.63, "PBEsol": 1.54}, "principal_values_in_HSE06_MHz": [5.32, 0.84, 0.78], "axis_of_b_in_HSE06": "0.43 -0.38 0.82"}, {"nucleus": "¹⁷⁷Hf", "count": 1, "place_Å": "-2.59 0.12 3.17", "from_the_nearest_atom_with_the_most_spin_Å": 3.38, "neighbours": "7 O at 2.06 to 2.24 Å", "spin_on_each_atom": {"HSE06": -0.003, "DD-PBE0": -0.003, "r²SCAN": -0.003, "PBEsol": -0.003}, "spin_in_its_sphere_in_HSE06": {"d": -0.003}, "isotropic_a_MHz": {"HSE06": -2.76, "DD-PBE0": -2.67, "r²SCAN": -2.91, "PBEsol": -2.53}, "axial_b_MHz": {"HSE06": -0.11, "DD-PBE0": -0.11, "r²SCAN": -0.12, "PBEsol": -0.11}, "principal_values_in_HSE06_MHz": [-2.98, -2.75, -2.56]}], "agreement_between_methods": {"about": "Each is against HSE06. The overlap is 1 − Σ|s − s′|/Σ(|s| + |s′|) over all atoms, and is 1 where their spins are the same. The counts and the mean are over the shells above that have a principal value of 5 MHz or more in HSE06, and the mean is of the changes' sizes, in the principal value whose axis lies nearest to that of HSE06's largest. DD-PBE0 has nearly HSE06's share of exact exchange in this host, so their agreement is little test.", "DD-PBE0": {"overlap_of_the_atoms'_spins": 0.98, "shells_with_the_same_sign_of_a": "7 of 7", "same_strongest_shell": true, "mean_change_in_the_largest_principal_value_percent": 2}, "r²SCAN": {"overlap_of_the_atoms'_spins": 0.89, "shells_with_the_same_sign_of_a": "7 of 7", "same_strongest_shell": true, "mean_change_in_the_largest_principal_value_percent": 10}, "PBEsol": {"overlap_of_the_atoms'_spins": 0.75, "shells_with_the_same_sign_of_a": "7 of 7", "same_strongest_shell": true, "mean_change_in_the_largest_principal_value_percent": 23}}, "host_crystal": {"space_group": "P2_1/c", "primitive_cell_Å": ["5.1136 0.0000 -0.0068", "0.0000 5.1816 0.0000", "-0.8647 0.0000 5.2237"], "supercell_matrix": [[-1, 2, -1], [1, 2, 1], [2, -1, -1]], "nearest_image_Å": 12.4}, "run_times": ["a rough start in PBEsol or PBEsol+U, an HSE06 relaxation, and the couplings in HSE06 and then in the three other methods, in VASP (143 atoms): 7,243 s on 16 vCPUs (AMD EPYC)."]}